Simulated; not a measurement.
{"formula": "C6H18N2O6S2Zn", "space_group": "C2/c", "property": "band gap under pressure", "method": {"name": "r²SCAN+rVV10, from cells of slightly less and more volume with the shape and atoms relaxed, at 0 K", "program": "dft", "known_error": "In our tests of r²SCAN on nine mostly stiff crystals without moments, the gap's dE/d ln V was on average 1.0 eV from the measured one and its dE/dP 7 meV per GPa, though a soft crystal's error per GPa can be many times that."}, "notes": ["Its molecules, chains or layers are only weakly bound to one another, so the modulus, and any slope per GPa, is rough.", "The remaining notes are on the crystal's structure and ground state.", "The gap in r²SCAN+rVV10 is typically 20 to 30% too narrow, by our tests."], "structure": {"cell": {"a": 20.112, "b": 8.481, "c": 8.037, "beta": 107.83}, "sites": [["N", "8f", 0.0903, 0.1403, 0.0031], ["H", "8f", 0.0474, 0.1986, 0.019], ["H", "8f", 0.0856, 0.1418, 0.8703], ["H", "8f", 0.0901, 0.0247, 0.0461], ["H", "8f", 0.1319, 0.1773, 0.3422], ["H", "8f", 0.1459, 0.3487, 0.0888], ["H", "8f", 0.1959, 0.0516, 0.3071], ["H", "8f", 0.1961, 0.1925, 0.0444], ["H", "8f", 0.2113, 0.3985, 0.413], ["H", "8f", 0.2245, 0.2027, 0.6532], ["Zn", "4e", 0, 0.4728, 0.25], ["C", "8f", 0.1557, 0.2222, 0.1043], ["C", "8f", 0.1776, 0.174, 0.2951], ["C", "8f", 0.2341, 0.2818, 0.4077], ["O", "8f", 0.0182, 0.3339, 0.4545], ["O", "8f", 0.0849, 0.4206, 0.75], ["O", "8f", 0.0898, 0.1497, 0.6601], ["S", "8f", 0.0908, 0.3181, 0.5968]], "relaxed_in": "r²SCAN+rVV10", "starting_structure": "a measured one from the Crystallography Open Database"}, "values": {"gap_slope_with_pressure_meV_per_GPa": 65.8, "gap_slope_with_log_volume_eV": -1.08, "least_direct_gap_slope_with_log_volume_eV": -1.03, "hydrostatic_bulk_modulus_GPa": 16.4}, "ground_state": {"method": "r²SCAN+rVV10", "program": "dft", "energy_above_hull_meV_per_atom": 134, "band_gap_eV": 5.19, "magnetic_order": "none"}, "notes_on_the_results": {"notes": ["With 2% less and more volume (steps of 0.02 in ln V), and the shape and atoms relaxed, the pressure changes by +0.36 and −0.29 GPa, which is a bulk modulus of 16.4 GPa. Each 1% of volume changes a by 0.73%, b by 0.28% and c by 0.07%, and the angles too.", "The r²SCAN+rVV10 gap changes by +22 meV when squeezed and by −21 meV when stretched, so dE/d ln V is −1.08 eV and dE/dP is 65.8 meV per GPa.", "The least direct gap changes by +21 meV when squeezed and by −20 meV when stretched, so its dE/d ln V is −1.03 eV and its dE/dP is 63.2 meV per GPa.", "The remaining notes are on the crystal's structure and ground state.", "Its volume ends 5% smaller than in the measured structure from which it began. The calculation leaves out thermal and zero-point expansion."]}, "run_times": {"this_property": ["r²SCAN+rVV10 relaxation in a fixed cell, 9 runs (70 atoms, 60 k-points): from 23 s (1 step) to 3.0 min (9 steps) on 16 vCPUs, summing to 10 min.", "r²SCAN+rVV10 single point with band energies, 3 runs (70 atoms, 16 k-points, bands at 26 k-points): 16 to 18 s each on 16 vCPUs (AMD EPYC), summing to 50 s.", "Together these used 3.0 vCPU-hours."]}}